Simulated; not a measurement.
{"formula": "LaCoZn2", "space_group": "Cmcm", "property": "magnetic ground state among collinear orders", "method": {"name": "r²SCAN", "program": "dft", "known_error": "On metals of V to Ni other than oxides and halides in our tests, it told rightly whether a magnet has a net moment or is an antiferromagnet in 82 of 96, made strong magnets' net moments 14% too large on average, and gave moments to 13 of 22 that have no magnetic order. Its competing phases and elements may have used any of our builds. Put on one zero, their energies agreed within 0.13 meV per atom in nine of ten, but about one magnetic run in fifty ended in another state."}, "notes": ["The moments are spins alone, and a site's is that within a sphere whose radius is about 0.4 of its atom's shortest bond.", "r²SCAN puts the magnetic metals Cr, Fe and Co too low in energy beside many of their compounds, so one that has been made can seem unstable, most of all where that element is among its competing phases.", "Plain r²SCAN's moments in the antiferromagnetic metals that we tested were about right where the measured ones are large, but 1 to 2 μB too high where those are about 2 μB or less. Plain r²SCAN also gives moments, small or large, to many metals that have no magnetic order."], "caution": "Some of these results are doubtful; see the notes after them.", "structure": {"cell": {"a": 3.95, "b": 9.792, "c": 7.676}, "sites": [["La", "4c", 0, 0.0495, 0.25], ["Co", "4c", 0, 0.7941, 0.25], ["Zn", "8f", 0, 0.3331, 0.0485]], "relaxed_in": "r²SCAN", "starting_structure": "a calculated one from the Alexandria database"}, "values": {"magnetic_order": "antiferromagnetic", "kind_of_order_is_decided_in_this_method": false, "net_moment_μB_per_formula_unit": 0.0, "site_moments_μB": {"Co": [1.09, -1.09]}, "list_of_orders": [{"order": "parallel spins", "energy_meV_per_magnetic_atom": 0}, {"order": "spins opposed in none of the Co–Co pairs at 3.95 Å, none at 4.40 Å and all at 5.28 Å", "energy_meV_per_magnetic_atom": 0.5}, {"order": "the ground state's order (spins opposed in none of the Co–Co pairs at 3.95 Å, all at 4.40 Å and all at 5.28 Å)", "energy_meV_per_magnetic_atom": 0.5}, {"order": "spins opposed in none of the Co–Co pairs at 3.95 Å, half at 4.40 Å and all at 5.28 Å", "energy_meV_per_magnetic_atom": 1.2}, {"order": "spins opposed in all of the Co–Co pairs at 3.95 Å, half at 4.40 Å and half at 5.28 Å", "energy_meV_per_magnetic_atom": 37}]}, "ground_state": {"method": "r²SCAN", "program": "dft", "energy_above_hull_meV_per_atom": 91}, "notes_on_the_results": {"notes": ["By their coarse meshes of k-points, the list's energies can be several meV off.", "The magnetic order is undecided, since the lowest states are too close to rank with confidence. One of them has a net moment of 1.0 μB per formula unit, and the values are for another. Spins are parallel out to 3.95 Å, and opposed in all of the Co–Co pairs at 4.40 Å and in all at 5.28 Å. The spins form alternating (011) layers, 3.0 Å apart.", "This is the lowest state found from 12 collinear starts. The list's distances and energies, per Co, are from rougher runs with fewer k-points, on the structure relaxed from parallel spins. With the two compared states relaxed and with the full k-points, this state lies 0.8 meV per Co below parallel spins. The list leaves out further states, from +2.2 up."]}}